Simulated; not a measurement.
{"formula": "C4H8B8N2", "space_group": "C2/c", "property": "band gap", "method": {"name": "HSE06, without phonons or spin–orbit coupling, but for the values that name the coupling", "program": "dft", "known_error": "In our tests on crystals of molecules or rare-gas atoms, HSE06's gap was 2 to 4.6 eV narrower than our G₀W₀'s and 3.8 narrower than one measured band gap, though 0.3 above one edge of absorption."}, "notes": ["Coordinates of k are in the reciprocal axes of the conventional cell."], "structure": {"cell": {"a": 16.077, "b": 6.252, "c": 11.317, "beta": 129.49}, "sites": [["C", "8f", 0.0898, 0.2259, 0.2206], ["C", "8f", 0.1661, 0.2349, 0.1962], ["H", "8f", 0.0119, 0.1267, 0.6249], ["H", "8f", 0.0673, 0.3694, 0.5217], ["H", "8f", 0.1216, 0.4223, 0.8314], ["H", "8f", 0.1985, 0.0749, 0.4761], ["B", "8f", 0.0096, 0.0311, 0.1799], ["B", "8f", 0.0335, 0.3052, 0.4005], ["B", "8f", 0.0701, 0.4199, 0.2939], ["B", "8f", 0.113, 0.1437, 0.374], ["N", "8f", 0.2279, 0.2516, 0.1763]], "relaxed_in": "r²SCAN+rVV10", "starting_structure": "a measured one from the Crystallography Open Database"}, "values": {"band_gap_eV": 5.66, "gap_type": "indirect", "valence_top_at": "Γ", "conduction_bottom_at": "zone-boundary point k = (0.5, 0.5, −0.5)", "least_direct_gap_eV": 5.8, "least_direct_gap_at": "zone-boundary point k = (0.5, 0.5, −0.5)", "band_gap_with_spin_orbit_eV": 5.65}, "ground_state": {"method": "r²SCAN+rVV10", "program": "dft", "energy_above_hull_meV_per_atom": 450, "band_gap_eV": 4.75, "magnetic_order": "none"}, "notes_on_the_results": {"notes": ["The gap with spin–orbit coupling is HSE06's, less the 0.01 eV that the coupling takes from the gap in r²SCAN on this structure.", "The remaining notes are on the crystal's structure and ground state.", "Its volume ends 7% smaller than in the measured structure from which it began. The calculation leaves out thermal and zero-point expansion."]}, "run_times": {"this_property": ["HSE06 single point with band energies (44 atoms, 18 k-points, bands at 4 k-points): 24 s on 16 vCPUs (Intel Xeon).", "r²SCAN single point (44 atoms, 24 k-points): 8 s on 4 vCPUs (Intel Xeon).", "r²SCAN single point (44 atoms, 96 k-points): 11 s on 16 vCPUs (Intel Xeon).", "r²SCAN single point with band energies, 2 runs (44 atoms, 24 k-points): 8 s (bands at 13 k-points) and 25 s (bands at 65 k-points) on 16 vCPUs (Intel Xeon).", "r²SCAN+SOC single point with band energies (44 atoms, 24 k-points, with a search for the band edges over many further k-points): 26 s on 16 vCPUs (Intel Xeon).", "Together these used 26 vCPU-minutes.", "Of these, the runs added for a study of the band edges with spin–orbit coupling (methods run: r²SCAN, r²SCAN+SOC) used 19 vCPU-minutes.", "A calculation may also rest on runs that weren't added for it."]}}